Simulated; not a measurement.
{"formula": "MgVRuRh", "space_group": "F-43m", "property": "Mössbauer parameters", "of": {"nucleus": "99Ru"}, "method": {"name": "r²SCAN", "program": "dft", "known_error": "In our tests its isomer shifts missed 11 measured ones by 0.06 mm/s on average, of a range of 1.9."}, "notes": ["The parameters are for atoms at rest. Velocities are for the γ ray of 89.4 keV.", "The isomer shift is against Ru metal, from the density at the nucleus by a straight line that is fitted to the measured shifts of 11 sites. Four of those are complex ions, which we calculated in salts of our own choice."], "values": {"sites": {"Ru": {"isomer_shift_mm_per_s": -0.17, "quadrupole_coupling_mm_per_s": 0}}}, "structure": {"cell": {"a": 6.04}, "sites": [["Mg", "4a", 0, 0, 0], ["V", "4b", 0.5, 0.5, 0.5], ["Ru", "4c", 0.25, 0.25, 0.25], ["Rh", "4d", 0.75, 0.75, 0.75]], "relaxed_in": "r²SCAN", "starting_structure": "a calculated one from the Alexandria database"}, "ground_state": {"method": "r²SCAN", "program": "dft", "energy_above_hull_meV_per_atom": 55, "magnetic_order": "none"}, "notes_on_the_results": {"notes": ["By Löwdin's projections, Ru's d orbitals hold 7.65 electrons. These counts move charge from anions to cations, so they compare only between sites with like neighbours, and to about 0.03 electron."]}, "run_times": {"this_property": ["r²SCAN single point with electric field gradients, 2 runs (4 atoms): 18 s (19×19×19 k-mesh) and 40 s (26×26×26 k-mesh) on 4 vCPUs (AMD EPYC).", "r²SCAN single point (4 atoms, 16×16×16 k-mesh): 14 s on 4 vCPUs (AMD EPYC).", "Together these used 4.8 vCPU-minutes."]}}